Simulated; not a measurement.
{"formula": "AgZn2F5", "space_group": "Cmcm", "property": "Bader charges", "method": {"name": "r²SCAN, with Bader's analysis of the density", "program": "our DFT code", "known_error": "In our tests on over 100 crystals, our DFT code's and VASP's mean charges of an element differed by 0.01 e in the median, and by about 0.3 e at most, in perchlorates, where our DFT code's match a calculation with all the electrons."}, "notes": ["A Bader charge is not an oxidation state: in a salt it's usually smaller, and in an alloy it also counts how the atoms share the space.", "Our own script averages the atoms' charges, and gives any maximum of the density on a bond between two like atoms of a non-metal or metalloid to those atoms.", "The remaining notes are on the crystal's structure and ground state.", "r²SCAN puts Cu's and Ag's filled d levels too high, so such a compound's gap is typically 1 to 2 eV too narrow, and can close."], "values": {"mean_charges_e": {"Ag": 0.8, "Zn": 1.52, "F": -0.77}, "mean_basin_volumes_Å3": {"Ag": 19.7, "Zn": 8.7, "F": 13.2}}, "structure": {"cell": {"a": 3.978, "b": 10.273, "c": 10.075}, "sites": [["Ag", "4c", 0, 0.0649, 0.25], ["Zn", "8f", 0, 0.3576, 0.061], ["F", "4c", 0, 0.3036, 0.25], ["F", "8f", 0, 0.1742, 0.5335], ["F", "8f", 0, 0.4533, 0.6162]], "relaxed_in": "r²SCAN", "starting_structure": "a calculated one from the Alexandria database"}, "ground_state": {"method": "r²SCAN", "program": "our DFT code", "energy_above_hull_meV_per_atom": 34, "magnetic_order": "none"}, "run_times": {"this_property": ["Our DFT code, r²SCAN single point with Bader charges (16 atoms, 180 k-points): 25 s on 4 vCPUs (AMD EPYC)."]}}